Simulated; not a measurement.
{"formula": "InAs", "space_group": "F-43m", "property": "point defect", "of": {"defect": "Mo on In's site"}, "method": {"name": "HSE06 supercell at one k-point, with the atoms relaxed from where r²SCAN+rVV10 left them after a search in PBEsol, and corrected for its size, with r²SCAN+rVV10's changes of energy in a larger supercell of 128 atoms", "program": "VASP 6.6.1, with our DFT code for the band gap and the permittivities, and pydefect 0.10.1 for the correction", "known_error": "Twelve levels of V to Ni in five semiconductors, none an oxide or halide, lay 0.2 eV too near the valence band on average and up to 0.75; those tests had no larger supercell, no relaxation in the hybrid and no 4d or 5d guest. This method failed a later check on impurities in Ge, which was that check's only host with a gap under 1 eV. It missed 9 of 19 measured levels, and we allowed at most a fifth. With each missed one put at a band edge, it was off by 31% of the gap on average, and a guess of mid-gap by 24%. That leaves out 11 more, which it hadn't settled or hadn't been run for."}, "notes": ["Charges from +3 to −3 were calculated, in a supercell of 54 atoms whose images lie 12.9 Å apart. There, at one mean-value k-point, away from Γ, VASP relaxed 27 defect structures with PBEsol, and then, with r²SCAN+rVV10, the best at each charge that the defect held. A relaxation stops, often at its first step in the second functional, once it is predicted to gain under 4 meV more in the first or 8 meV in the second, and that gain is counted. One that runs out of steps may have up to 50 meV left. The size correction (after Kumagai and Oba) uses a static permittivity of 14.9, from our DFT code's perturbation theory with r²SCAN. That functional gives this crystal a direct gap of only 0.15 eV, so the permittivity is a rough one, from a coarse k-mesh that avoids the points of high symmetry.", "Where Mo has a partly filled d or f shell, its levels are less sure, since its starting structures and spins come from semilocal functionals, and a hybrid too can misplace such a shell.", "Each charge's spin was chosen at a k-point that splits degenerate levels, and in PBEsol unless another came close there, so a higher one may be the true one. Only the nearest neighbours are listed, so longer bonds may be left out."], "caution": "Some of these results are doubtful; see the notes after them.", "values": {"host_band_gap_eV": 0.43, "stable_charges": [1, 0], "further_charges_may_be_stable": true, "transition_levels": [{"charges": "+1/0", "above_valence_band_eV": null, "below_conduction_band_eV": null}]}, "structure": {"cell": {"a": 6.082}, "sites": [["In", "4a", 0, 0, 0], ["As", "4c", 0.25, 0.25, 0.25]], "relaxed_in": "r²SCAN+rVV10", "starting_structure": "a measured one from the Crystallography Open Database"}, "ground_state": {"method": "r²SCAN+rVV10", "program": "our DFT code", "energy_above_hull_meV_per_atom": 0, "magnetic_order": "none"}, "notes_on_the_results": {"notes": ["VASP then relaxed the perfect cell and eight of the defect's structures in HSE06, on the same lattice but without dispersion forces. The perfect cell's atoms hardly moved. The valence-band top is the perfect cell's highest level, moved by r²SCAN's step from its k-point to the true top, and the gap of 0.4 eV is HSE06's by our DFT code.", "With r²SCAN+rVV10, VASP also relaxed the states that are stable or nearly so in a larger supercell, of 128 atoms whose images lie 17.2 Å apart, and corrected them likewise. That changed their energies by −0.02 eV at +1 and +0.07 eV at 0. HSE06 wasn't run in that cell, and its energies at those charges are given the same changes.", "As the Fermi level rises through the gap, the defect's charge goes from +1 to 0. (+1/0) isn't settled: at a charge of 0, a further electron may well be held like the one before it, but this method can't show by how much. It isn't known whether the defect can turn negative.", "Counting from the valence-band top, the study from r²SCAN+rVV10's energies, in the same gap, has (+1/0) not settled.", "At a charge of +1, with two unpaired electrons and 82% of the atoms' spin on one Mo, it has 4 As at 2.49 Å, where In had 4 As at 2.63 Å.", "In HSE06 some of the charge is in a band at a charge of +2, so that state is left out.", "The defect's own relaxation in HSE06 gained 0.01 eV at +3, 0.00 eV at +1, 0.01 eV at 0, 0.01 eV at −1, 0.01 eV at −2 and 0.00 eV at −3.", "These further numbers aren't settled. By HSE06's own states, at +3, +2, +1, 0, −1, −2 and −3, (+1/0) lies 0.38 eV inside the conduction band.", "The functionals r²SCAN+rVV10, HSE06 and DD-RSH-CAM agree that this defect can turn positive (a donor level), and that it is stable at a charge of +1 and 0. A level counts here however deep it is, and needn't dope the crystal. Further charges may be stable in each. No level has a value in two of them. These results aren't independent: each hybrid starts from r²SCAN+rVV10's structures and spins and tries no other charge, and r²SCAN+rVV10 takes HSE06's band edges.", "Across a series of dopants on In's site in this crystal, r²SCAN+rVV10 and HSE06 only partly agree on the trend of the levels that both give as values. Among 14 dopants, 27 pairs of those levels have the same charges and lie at least 5% of the gap apart in some functional, and both put 20 of these pairs in the same order. That leaves out any level that one of them doesn't settle, on which they may agree less. On whether a dopant can turn positive, negative, both or neither anywhere in the gap, they agree for 20 of the 21 whose stable charges both give. DD-RSH-CAM has too few of those levels to be compared.", "The remaining notes are on the crystal's structure and ground state.", "In r²SCAN+rVV10, a gap as narrow as this crystal's is often half the real one, or less."]}, "run_times": {"this_property": ["Our DFT code, r²SCAN single point, 2 runs (2 atoms): 2 s (6×6×6 k-mesh) and 6 s (9×9×9 k-mesh) on 4 vCPUs (AMD EPYC 9R45).", "Our DFT code, r²SCAN single point with band energies, 4 runs (2 atoms, 7×7×7 k-mesh): from 3 s (bands at 2 k-points) to 5 s (bands at 4 k-points) on 4 vCPUs, summing to 16 s.", "Our DFT code, HSE06 single point with band energies, 2 runs (2 atoms, 7×7×7 k-mesh): 5 s (bands at 1 k-point) and 17 s (bands at 2 k-points) on 16 vCPUs (AMD EPYC).", "Our DFT code, r²SCAN DFPT permittivity and Born charges with their ground state (2 atoms, 5×5×5 k-mesh): 16 s on 4 vCPUs (Intel Xeon Platinum 8488C).", "Our DFT code, r²SCAN DFPT Γ-point phonons with their ground state (2 atoms, 5×5×5 k-mesh): 31 s on 4 vCPUs (Intel Xeon Platinum 8259CL).", "pydefect, finite-size charge corrections, 40 runs: 2 to 4 s each on 4 vCPUs, summing to 1.9 min.", "Its runs, timed or not, include those on the perfect crystal, and the semilocal search for the defect's structures."]}}